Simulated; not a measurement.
{"formula": "Zr2FeNiSb2", "space_group": "I-42d", "property": "band gap", "method": {"name": "HSE06, without phonons or spin–orbit coupling, but for the values that name the coupling", "program": "dft", "known_error": "In our tests on eight compounds of Cr, Fe, Co or Ni without moments, HSE06's gap was always wider than the measured one, by 0.5 to 2.3 eV, about as much as it lay above plain r²SCAN's."}, "notes": ["HSE06's band edges were sought on its k-mesh, at points where the ground state's bands lie at or near their edges, and where its own levels pointed to a narrower gap. So a place that symmetry doesn't fix is usually taken from those bands, and is only rough.", "The change that spin–orbit coupling makes to the gap is from HSE06 made self-consistent with it.", "Coordinates of k are in the reciprocal axes of the conventional cell."], "structure": {"cell": {"a": 6.092, "c": 12.17}, "sites": [["Zr", "8d", 0.246, 0.25, 0.125], ["Fe", "4a", 0, 0, 0], ["Ni", "4b", 0, 0, 0.5], ["Sb", "8d", 0.7548, 0.25, 0.125]], "relaxed_in": "r²SCAN", "starting_structure": "a calculated one from the Open Quantum Materials Database"}, "values": {"band_gap_eV": 0.94, "gap_type": "indirect", "valence_top_at": "zone-boundary point k = (0.5, 0.5, 0)", "conduction_bottom_at": "near k = (0, 0, 0.74)", "least_direct_gap_eV": 1.54, "least_direct_gap_at": "Γ", "band_gap_with_spin_orbit_eV": 0.91, "least_direct_gap_with_spin_orbit_eV": 1.53}, "ground_state": {"method": "r²SCAN", "program": "dft", "energy_above_hull_meV_per_atom": 0, "band_gap_eV": 0.71, "band_gap_with_spin_orbit_eV": 0.7, "magnetic_order": "none"}, "run_times": {"this_property": ["HSE06 single point with band energies, 2 runs (12 atoms): 23 s (16 k-points, bands at 1 k-point) and 75 s (75 k-points, bands at 7 k-points) on 16 vCPUs (AMD EPYC).", "HSE06+SOC single point with band energies (12 atoms, 16 k-points, bands at 1 k-point): 2.9 min on 16 vCPUs (AMD EPYC).", "Together these used 73 vCPU-minutes."]}}